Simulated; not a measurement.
{"formula": "Ti4Au2Ga5", "space_group": "P2/m", "property": "a calculation that gave no result", "of": {"calculation": "a Mössbauer calculation", "settings": {"element": "Au"}}, "method": {"name": "a Mössbauer calculation, for the crystal as relaxed in r²SCAN", "program": "dft"}, "caution": "The crystal's structure or ground state is in some doubt; see the notes after the results.", "structure": {"cell": {"a": 6.882, "b": 2.859, "c": 9.095, "beta": 94.63}, "sites": [["Ti", "2m", 0.2051, 0, 0.5549], ["Ti", "2m", 0.3296, 0, 0.1006], ["Au", "2n", 0.4383, 0.5, 0.3556], ["Ga", "1b", 0, 0.5, 0], ["Ga", "2n", 0.0613, 0.5, 0.2985], ["Ga", "2n", 0.3076, 0.5, 0.8382]], "relaxed_in": "r²SCAN", "starting_structure": "a calculated one from the Alexandria database"}, "ground_state": {"method": "r²SCAN", "program": "dft", "energy_above_hull_meV_per_atom": 48, "magnetic_order": "antiferromagnetic"}, "notes_on_the_results": {"notes": ["The electrons settled in another state when they were calculated again.", "The remaining notes are on the crystal's structure and ground state.", "Only some starts reach its moments, and DFT often gives such a metal moments that the real one lacks, so this one's may not be real."]}, "run_times": {"this_calculation": ["r²SCAN single point with electric field gradients, 2 runs (11 atoms, 480 k-points, spin-polarised, 800 eV cutoff): 17 to 30 min each on 16 vCPUs (Intel Xeon)."]}}